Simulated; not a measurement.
{"formula": "BaZnO2", "space_group": "Pna2_1", "property": "dielectric response", "method": {"name": "r²SCAN perturbation theory, at 0 K", "program": "dft", "known_error": "In our tests against measurements, in r²SCAN, electronic permittivities of main-group and closed-shell compounds were typically 4% too high (65 crystals), and static ones under 20 were 4% off (85, mostly measured at room temperature)."}, "notes": ["The indices and the reflectance, at normal incidence, hold well below the gap and above the vibrations, and the polarisability is by Clausius and Mossotti's relation. A single permittivity is a mean over directions, and the single index and the reflectance follow from the mean electronic permittivity. The principal indices are listed lowest first, and the birefringence is their spread.", "Tensors have x along a and y in the plane of a and b, and a Born tensor is that of the atom at its site's listed position, with a row for each direction of the field. An element's sites are numbered in the structure's order.", "The listed frequencies are harmonic, at Γ and transverse, with each degenerate set given once, and a negative one is imaginary. Stability away from Γ wasn't calculated.", "The static permittivity is for a cell that keeps its shape, so it leaves out any part from a piezoelectric strain.", "The remaining notes are on the crystal's structure and ground state.", "The gap in r²SCAN is typically 20 to 30% too narrow, by our tests."], "caution": "Some of these results are doubtful; see the notes after them.", "structure": {"cell": {"a": 6.34, "b": 7.34, "c": 5.863}, "sites": [["Ba", "4a", 0.1419, 0.1114, 0], ["Zn", "4a", 0.0762, 0.633, 0.0057], ["O", "4a", 0.0027, 0.4168, 0.8245], ["O", "4a", 0.1166, 0.1587, 0.4446]], "relaxed_in": "r²SCAN", "starting_structure": "a calculated one from the Alexandria database"}, "values": {"static_permittivity": 12.3, "electronic_permittivity": 3.9, "ionic_permittivity": 8.4, "refractive_index": 1.97, "principal_refractive_indices": [1.947, 1.95, 2.026], "birefringence": 0.079, "reflectance_below_the_gap": 0.107, "electronic_polarisability_Å3_per_formula_unit": 8.0, "static_permittivity_tensor": [[11.7, 0, 0], [0, 11.3, 0], [0, 0, 13.9]], "electronic_permittivity_tensor": [[4.1, 0, 0], [0, 3.79, 0], [0, 0, 3.8]], "born_charges_e": [{"site": "Ba", "mean": 2.66, "tensor": [[2.71, -0.01, -0.1], [-0.08, 2.58, -0.14], [-0.15, -0.14, 2.7]]}, {"site": "Zn", "mean": 1.92, "tensor": [[2.08, -0.09, -0.04], [-0.02, 1.83, 0.04], [-0.11, 0.12, 1.85]]}, {"site": "O1", "mean": -2.29, "tensor": [[-2.23, -0.06, 0.08], [-0.1, -2.25, -0.14], [0.04, -0.17, -2.41]]}, {"site": "O2", "mean": -2.29, "tensor": [[-2.57, -0.06, 0.06], [0.13, -2.17, -0.09], [0.07, -0.14, -2.14]]}], "infrared_active_frequencies_cm-1": [50, 55, 58, 89, 97, 99, 126, 131, 133, 137, 162, 189, 190, 193, 205, 219, 238, 245, 264, 271, 301, 305, 318, 330, 361, 365, 395, 441, 464, 469, 515, 587, 592], "permittivity_that_each_adds": [0.04, 0.25, 0.26, 0.07, 0.05, 0.02, 0.0, 0.86, 0.72, 0.23, 0.0, 0.01, 0.03, 0.45, 0.04, 0.78, 0.05, 1.01, 0.13, 0.05, 0.89, 0.08, 0.93, 1.01, 0.0, 0.02, 0.0, 0.06, 0.17, 0.06, 0.1, 0.0, 0.01], "other_optical_frequencies_cm-1": [-15, 71, 107, 136, 166, 203, 223, 283, 309, 385, 497, 534], "highest_polar_longitudinal_frequency_cm-1": 596}, "ground_state": {"method": "r²SCAN", "program": "dft", "energy_above_hull_meV_per_atom": 79, "magnetic_order": "none"}, "notes_on_the_results": {"notes": ["Of the 8.40 that the ions add to the mean permittivity, 1.01 comes from the vibration at 245 cm⁻¹ (kinetic energy 83% O and 14% Zn), 1.01 from that at 330 cm⁻¹ (67% O and 33% Zn) and 0.93 from that at 318 cm⁻¹ (83% O and 15% Zn).", "The lowest optical vibration's kinetic energy is 68% Ba, 17% Zn and 15% O, and the highest one's 99% O.", "The lowest frequency is too near zero to tell whether the crystal would distort, since for such a vibration a real one under 20 cm⁻¹ can't be told from an imaginary one.", "By site, the lowest vibration's kinetic energy is 68% Ba, 17% Zn and 12% O1.", "The remaining notes are on the crystal's structure and ground state.", "The crystal lies 79 meV per atom above another structure of this formula, a measured one (COD 1540010) in space group P3_121."]}, "run_times": {"this_property": ["r²SCAN DFPT Γ-point phonons, permittivity and Born charges with their ground state (16 atoms, 72 k-points, further k-points of its own for the field's response): 82 s on 16 vCPUs (Intel Xeon)."]}}